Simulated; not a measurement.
{"formula": "CaCuN", "space_group": "P4_2/mmc", "property": "point defect", "of": {"defect": "Cu on Ca's site"}, "method": {"name": "HSE06 supercell at one k-point, with the atoms held where r²SCAN left them after a search in PBEsol, and corrected for its size", "program": "VASP 6.6.1, with our DFT code for the band gap and the permittivities, and pydefect 0.10.1 for the correction"}, "notes": ["Charges from +1 to −3 were calculated, in a supercell of 48 atoms whose images lie 10.0 Å apart. There, at one mean-value k-point, away from Γ, VASP relaxed 15 defect structures with PBEsol, and then, with r²SCAN, the best at each charge that the defect held. A relaxation stops, often at its first step in the second functional, once it is predicted to gain under 4 meV more in the first or 8 meV in the second, and that gain is counted. One that runs out of steps may have up to 50 meV left. The size correction (after Kumagai and Oba) uses a static permittivity of 12.2 to 17.6 by axis, from our DFT code's perturbation theory with r²SCAN. That functional gives this crystal a direct gap of only 0.51 eV, so the permittivity is a rough one, from a coarse k-mesh that avoids the points of high symmetry.", "Where Cu has a partly filled d or f shell, its levels are less sure, since its structures and spins come from semilocal functionals, and a hybrid too can misplace such a shell.", "Only the nearest neighbours are listed, so longer bonds may be left out."], "caution": "Some of these results are doubtful; see the notes after them.", "structure": {"cell": {"a": 3.667, "c": 6.755}, "sites": [["Ca", "2e", 0, 0, 0.25], ["Cu", "2b", 0.5, 0.5, 0], ["N", "2c", 0, 0.5, 0]], "relaxed_in": "r²SCAN", "starting_structure": "a calculated one from the Alexandria database"}, "values": {"host_band_gap_eV": 1.38, "stable_charges": [0, -1], "transition_levels": [{"charges": "0/-1", "above_valence_band_eV": null, "below_conduction_band_eV": null}]}, "ground_state": {"method": "r²SCAN", "program": "our DFT code", "energy_above_hull_meV_per_atom": 0, "magnetic_order": "none"}, "notes_on_the_results": {"notes": ["VASP then ran HSE06 on three of the defect's structures and on the perfect cell, with the atoms held. Those are the states that were stable in r²SCAN or might become so, with any other spin that lay lowest in PBEsol but that neither of the two could hold, and the hybrid hasn't tested any other charge. The valence-band top is the perfect cell's highest level, moved by r²SCAN's step from its k-point to the true top, and the gap of 1.4 eV is HSE06's by our DFT code.", "A carrier that is widely spread in r²SCAN isn't shown to be localised in the hybrid. In so small a cell its exchange with itself and the size correction then make its level too deep, so that isn't settled. In our tests such acceptors came out 0.15 to 0.35 eV deeper than measured.", "As the Fermi level rises through the gap, the defect's charge goes from 0 to −1. (0/−1) isn't settled, and came out 0.40 eV above the valence-band top and 0.98 eV below the conduction-band bottom. No positive state was found to be stable in the gap (though the crossing (+1/0) lies only 0.14 eV inside the valence band).", "Counting from the valence-band top, the study from r²SCAN's energies, in the same gap, has (0/−1) shallow, about 0.078 eV from the valence-band top by a hydrogen-like model.", "At a charge of −1, it has 2 N at 2.01 Å, where Ca had 4 N at 2.49 Å (of which 2 N are now 3.20 Å away), and lies 0.8 Å off the site. At a charge of 0, with one unpaired electron and 40% of the atoms' spin on one N and one Cu, it has 2 N at 2.00 Å, where Ca had 4 N at 2.49 Å (of which 2 N are now 3.11 Å away), and lies 0.7 Å off the site.", "The remaining notes are on the crystal's structure and ground state.", "In r²SCAN, a gap as narrow as this crystal's is often half the real one, or less."], "on_the_method": {"known_error": "This sort of defect wasn't checked systematically, but donors' levels deeper than 0.1 eV were 0.3 eV from measured ones on average, and anion vacancies' 0.5 eV."}}, "run_times": {"this_property": ["Our DFT code, r²SCAN single point (6 atoms, 100 k-points): 5 s on 4 vCPUs (Intel Xeon).", "Our DFT code, HSE06 single point with band energies (6 atoms, 216 k-points, bands at 2 k-points): 54 s on 16 vCPUs (Intel Xeon).", "Our DFT code, r²SCAN single point with band energies (6 atoms, 216 k-points, bands at 4 k-points): 5 s on 4 vCPUs (Intel Xeon).", "Our DFT code, r²SCAN DFPT permittivity and Born charges with their ground state (6 atoms, 108 k-points): 2.1 min on 4 vCPUs (Intel Xeon).", "Our DFT code, r²SCAN DFPT Γ-point phonons with their ground state (6 atoms, 108 k-points): 4.4 min on 4 vCPUs (Intel Xeon).", "pydefect, finite-size charge corrections, 16 runs: 1 to 3 s each on 4 vCPUs, summing to 38 s.", "Its runs, timed or not, include those on the perfect crystal, and the semilocal search for the defect's structures."]}}